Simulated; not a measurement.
{"formula": "CaAgAlF6", "space_group": "P-31c", "property": "dielectric response", "method": {"name": "r²SCAN perturbation theory, at 0 K", "program": "dft"}, "notes": ["The indices and the reflectance, at normal incidence, hold well below the gap and above the vibrations, and the polarisability is by Clausius and Mossotti's relation. A single permittivity is a mean over directions, and the single index and the reflectance follow from the mean electronic permittivity. The principal indices are listed lowest first, and the birefringence is their spread.", "Tensors have x along a and y in the plane of a and b, and a Born tensor is that of the atom at its site's listed position, with a row for each direction of the field.", "The listed frequencies are harmonic, at Γ and transverse, with each degenerate set given once. Stability away from Γ wasn't calculated.", "The remaining notes are on the crystal's structure and ground state.", "r²SCAN puts Cu's and Ag's filled d levels too high, so such a compound's gap is typically 1 to 2 eV too narrow, and can close."], "caution": "Some of these results are doubtful; see the notes after them.", "structure": {"cell": {"a": 5.589, "c": 9.226}, "sites": [["Ag", "2b", 0, 0, 0], ["Ca", "2c", "1/3", "2/3", 0.25], ["Al", "2d", "2/3", "1/3", 0.25], ["F", "12i", 0.0593, 0.4028, 0.6401]], "relaxed_in": "r²SCAN", "starting_structure": "a calculated one from the Alexandria database"}, "values": {"static_permittivity": null, "electronic_permittivity": 2.17, "ionic_permittivity": null, "refractive_index": 1.47, "principal_refractive_indices": [1.452, 1.482, 1.482], "birefringence": 0.03, "reflectance_below_the_gap": 0.036, "electronic_polarisability_Å3_per_formula_unit": 8.34, "static_permittivity_tensor": null, "electronic_permittivity_tensor": [[2.2, 0, 0], [0, 2.2, 0], [0, 0, 2.11]], "born_charges_e": [{"site": "Ag", "mean": 1.33, "tensor": [[1.38, 0.01, 0], [-0.01, 1.38, 0], [0, 0, 1.24]]}, {"site": "Ca", "mean": 2.35, "tensor": [[2.5, 0, 0], [0, 2.5, 0], [0, 0, 2.06]]}, {"site": "Al", "mean": 2.88, "tensor": [[2.98, 0, 0], [0, 2.98, 0], [0, 0, 2.68]]}, {"site": "F", "mean": -1.09, "tensor": [[-1.13, -0.09, 0.09], [-0.09, -1.16, -0.3], [0.08, -0.29, -1.0]]}], "infrared_active_frequencies_cm-1": [16, 77, 106, 108, 118, 223, 238, 287, 354, 374, 388, 417, 544, 573], "permittivity_that_each_adds": null, "other_optical_frequencies_cm-1": [60, 76, 84, 106, 141, 235, 244, 251, 258, 275, 355, 372, 390, 394, 406, 407, 534, 537, 572, 636], "highest_polar_longitudinal_frequency_cm-1": 663}, "ground_state": {"method": "r²SCAN", "program": "dft", "energy_above_hull_meV_per_atom": 61, "magnetic_order": "none"}, "notes_on_the_results": {"notes": ["The static permittivity is too unsure to count as a result. A polar vibration, at 16 cm⁻¹, is too near zero to tell whether the crystal would distort, since for such a vibration a real frequency under 26 cm⁻¹ can't be told from an imaginary one. As calculated, the static permittivity would be 5.74 in the plane of a and b and 89.6 along c, with a mean of 33.7. The polar vibrations' mean frequency, weighted by what each adds and taken over inverse squares, is only roughly 17 cm⁻¹.", "The lowest optical vibration's kinetic energy is 61% F and 26% Ag, and the highest one's 58% Al and 39% F.", "The structure's symmetry forbids piezoelectricity."], "on_the_method": {"known_error": "In our tests against measurements, in r²SCAN, electronic permittivities under 5, in transition metals' compounds, were typically 10% off (4 crystals)."}}, "run_times": {"this_property": ["r²SCAN DFPT Γ-point phonons, permittivity and Born charges with their ground state (18 atoms, 48 k-points, further k-points of its own for the field's response): 37 s on 16 vCPUs (AMD EPYC)."]}}